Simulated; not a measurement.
{"formula": "CuNi2Te3", "space_group": "P2_1/m", "property": "plasma frequency and Fermi velocity", "method": {"name": "r²SCAN+rVV10", "program": "The DFT code and BoltzTraP2 26.3.1", "known_error": "In our tests on 28 metals, its plasma frequencies missed the measured ones by 13% in the median and were mostly too high, most of all in the magnets Fe and FeSn, at 1.7 and 2.6 times the measured."}, "notes": ["BoltzTraP2 interpolated the bands from 1660 irreducible k-points. The sums over the Fermi surface are at 300 K, without spin–orbit coupling. The plasma frequency is Drude's, unscreened. All electrons are taken to have one mean free path λ, which isn't calculated. Correlations that make electrons heavier are left out."], "values": {"plasma_frequency_eV": 3.22, "rms_fermi_velocity_1e5_m_per_s": 4.0, "resistivity_times_mean_free_path_1e-16_ohm_m2": 20.7, "lowest_plasma_frequency_eV": 1.88, "highest_plasma_frequency_eV": 4.5, "resistivity_times_mean_free_path_along_best_axis_1e-16_ohm_m2": 12.0, "resistivity_times_mean_free_path_along_worst_axis_1e-16_ohm_m2": 46.4}, "structure": {"cell": {"a": 7.494, "b": 3.603, "c": 9.835, "beta": 107.2}, "sites": [["Cu", "2e", 0.1037, 0.25, 0.0872], ["Ni", "2e", 0.5433, 0.25, 0.4278], ["Ni", "2e", 0.7145, 0.25, 0.7036], ["Te", "2e", 0.0743, 0.25, 0.818], ["Te", "2e", 0.2269, 0.25, 0.4782], ["Te", "2e", 0.4556, 0.25, 0.1716]], "relaxed_in": "r²SCAN+rVV10", "starting_structure": "a calculated one from the Open Quantum Materials Database"}, "ground_state": {"method": "r²SCAN+rVV10", "program": "dft", "energy_above_hull_meV_per_atom": 75, "magnetic_order": "none"}, "notes_on_the_results": {"notes": ["The plasma frequency is 4.50 eV along b, 2.70 at 2° from [101] and 1.88 at 14° from [10−1], with a root mean square of 3.22. On their own k-mesh, these sums have 0.52 states per eV and atom at the Fermi level.", "The resistivity times λ is 12.0 × 10⁻¹⁶ Ω m² along b, 25.3 at 4° from [101] and 46.4 at 20° from [10−1], with a harmonic mean of 20.7."]}, "run_times": {"this_property": ["r²SCAN+rVV10 single point with band energies, 8 runs (12 atoms, 168 k-points): from 22 s (bands at 84 k-points) to 50 s (bands at 830 k-points) on 16 vCPUs (Intel Xeon), summing to 5.0 min.", "BoltzTraP2, band interpolation and Boltzmann transport, 4 runs (12 atoms, 8 bands): from 3 s (225 irreducible k-points) to 13 s (1,660 irreducible k-points) on 4 vCPUs (Intel Xeon), summing to 25 s.", "Together these used 82 vCPU-minutes."]}}